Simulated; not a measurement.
{"formula": "Fe7Al4Ge6", "space_group": "Im-3m", "property": "magnetic ground state among collinear orders", "method": {"name": "r²SCAN", "program": "dft", "known_error": "On metals of V to Ni other than oxides and halides in our tests, it told rightly whether a magnet has a net moment or is an antiferromagnet in 82 of 96, made strong magnets' net moments 14% too large on average, and gave moments to 13 of 22 that have no magnetic order. Its competing phases and elements may have used any of our builds. Put on one zero, their energies agreed within 0.13 meV per atom in nine of ten, but about one magnetic run in fifty ended in another state."}, "notes": ["The moments are spins alone, and a site's is that within a sphere whose radius is about 0.4 of its atom's shortest bond.", "A label such as Fe1 counts that element's sites, in the structure's order.", "Moments that are too large can reverse the polarisation's sign, as they do in iron.", "r²SCAN puts the magnetic metals Cr, Fe and Co too low in energy beside many of their compounds, so one that has been made can seem unstable, most of all where that element is among its competing phases.", "In our tests r²SCAN made most magnetic metals' net moments too large, a few by over half. A weak moment can be several times too large, and even a large one may not be real."], "caution": "Some of these results are doubtful; see the notes after them.", "structure": {"cell": {"a": 7.698}, "sites": [["Fe", "2a", 0, 0, 0], ["Fe", "12d", 0.25, 0, 0.5], ["Al", "8c", 0.25, 0.25, 0.25], ["Ge", "12e", 0.3031, 0, 0]], "relaxed_in": "r²SCAN", "starting_structure": "a calculated one from the Alexandria database"}, "values": {"magnetic_order": "ferrimagnetic", "kind_of_order_is_decided_in_this_method": true, "net_moment_μB_per_formula_unit": 9.61, "magnetisation_T": 0.49, "site_moments_μB": {"Fe1": -1.17, "Fe2": 2.02, "Al": -0.08, "Ge": -0.06}, "spin_polarisation_at_fermi_level_percent": -72, "list_of_orders": [{"order": "the ground state's order (spins opposed in none of the Fe2–Fe2 pairs at 2.72 Å and all of the Fe1–Fe2 pairs at 4.30 Å)", "energy_meV_per_magnetic_atom": 0}, {"order": "spins opposed in 1/3 of the Fe2–Fe2 pairs at 2.72 Å (2.0 to 2.3 μB on only 6/7 of the Fe)", "energy_meV_per_magnetic_atom": 81}, {"order": "spins opposed in half of the Fe2–Fe2 pairs at 2.72 Å (2.1 μB on only 6/7 of the Fe)", "energy_meV_per_magnetic_atom": 118}, {"order": "spins opposed in all of the Fe2–Fe2 pairs at 2.72 Å (2.0 μB on only 6/7 of the Fe)", "energy_meV_per_magnetic_atom": 306}]}, "ground_state": {"method": "r²SCAN", "program": "dft", "energy_above_hull_meV_per_atom": 149}, "notes_on_the_results": {"notes": ["By their coarse meshes of k-points, the list's energies can be several meV off.", "The polarisation is averaged over about 0.1 eV, and is negative since it favours the minority spin.", "Spins are parallel out to 3.85 Å, and opposed in all of the Fe1–Fe2 pairs at 4.30 Å and in none of the Fe2–Fe2 pairs at 4.71 Å.", "This is the lowest state found from 20 collinear starts. The list's distances and energies, per Fe, are from rougher runs with fewer k-points, on the structure relaxed from parallel spins. Some spins of a parallel start turned over by themselves, so there is no relaxed parallel state to compare with. The list leaves out further states, from +144 up."]}}